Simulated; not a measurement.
{"film": "Rh", "face": "Rh(111)", "precursor": "Rh(acac)(cod)", "co_reactants": ["N2H4"], "abbreviations": {"Hacac": "acetylacetone (enol), C5H8O2", "acac": "acetylacetonate, C5H7O2", "cod": "1,5-cyclooctadiene, C8H12"}, "about": "A calculated cycle of thermal atomic layer deposition (ALD), in growth on one face of the film itself, so it says nothing of nucleation on another material. Its values are calculated, and use a measurement only where they say so. The precursor and the process may never have been tried, and volatility wasn't calculated. * marks an adsorbed species, (g) a gas and (s) a solid. Formulas show which atoms are joined, and no multiple bonds.", "caveat": "In rev-vdW-DF2's tests of this slab with Cl, CO and an adatom, a finer k-mesh than the energies' moved an energy of adsorption by up to 0.01 eV (0.6%), a wider cell (where the site was the same) by 0.04 eV (2.1%), and more held layers by 0.06 eV (3.0%), where the percentages are of those energies' mean size. The clean slab has no moment in rev-vdW-DF2, but r²SCAN+rVV10 has a magnetic state that is 3 meV an atom lower, which isn't used.", "series": ["Thermal ALD on Rh(111) with N2H4, in which the metal's precursor changes", "Thermal ALD on Rh(111) from Rh(acac)(cod), in which the co-reactant changes", "Thermal ALD from Rh(acac)(cod) and N2H4, in which the film or its face changes"], "conditions": "Rh(acac)(cod) at 10 Pa for 2 s, then N2H4 at 100 Pa for 10 s, each followed by 5 s in vacuum.", "method": {"slab": "The slab was cut from the crystal at rev-vdW-DF2's lattice (a = 3.811 Å), and is 6.6 Å thick, with its lowest 50% of atoms held.", "dft": "Plane-wave PAW DFT in our DFT code. Each adsorbed fragment and each step was calculated alone on a slab about 11 to 14 Å wide. Learned potentials proposed poses and paths, and rev-vdW-DF2 gave the structures and the adsorbates' harmonic vibrations. r²SCAN+rVV10, optB88-vdW and RPBE are single points on those. optB88-vdW is close kin to rev-vdW-DF2, so their agreement shows little. RPBE has no dispersion, and can leave a molecule unbound on those structures, which acts as a false barrier to its landing, so its kinetics means little for bulky precursors.", "network": "The steps were listed by rule: the loss of each ligand, the scissions of small fragments, chosen transfers of H and of ligands, and the ways to volatile products. A step outside that list may be faster. A metal complex or silane that any of our cycles doses is taken only in the pose in which it lands, even where a step makes it on the face. Some have a form that is lower by 0.2 to about 2 eV, so such a step can be far too slow. A larger ligand breaks down only by the one or two routes that a rough search with the learned potential PET-MAD found easiest, and takes H in one order. That choice matters: for one Ru precursor, adding other cycles' carbon fragments cut the growth 7 to 600 times, and the precursor's own deposition thousands of times.", "rates": "Harmonic transition-state theory, on the adsorbates' own modes less a saddle's lowest, with those under 50 cm⁻¹ raised to that, and ideal gases with their full entropy. There's no tunnelling, and equivalent paths count once. Diffusion and a molecule's landing in its adsorbed state are assumed to have no barrier. An atom joins or leaves a solid, with no barrier, as a bare adatom. On a flat face a lone one usually lies well above the solid, so the last ligand may leave more easily at a real step or island. A metal atom can also do so with one of the face's O, as at a kink, and in a further run with one halogen. Either can give etching, which may or may not be real. Where DFT's layers of a compound film's own elements, or of Al or Zn, gather into islands, atoms also pass straight between those and the solids, which can speed etching as well as growth, though a step's values are a lone adatom's. Other atoms first have to leave theirs.", "simulation": "Our own mean-field rate equations, with 15 sites a nm² and nothing fitted to measurements, ran from the clean face for up to 100 cycles. Residues can go on building up for thousands, so even a growth that isn't marked as still changing may later fall, or stop. By-products never return, one with a metal, Si or B but no C or H leaves no faster than its vapour pressure in that functional allows (where it isn't also a reactant, and the calculated solids and 100 Pa of O2 can make it up; RPBE's is often many powers of ten above the others', and can give false etching), and the face keeps its structure. In a cycle, residues stay on top and block the face, and a solid that their chemical potentials favour is only noted. The precursor was also run by itself, on the steps that all its cycles on this face share, and once more with its metal's carbides, nitrides, oxides and phosphides free to grow and one atomic layer of the film within reach. Any carbon of its own can also become graphite, with no barrier, in a third such run, and in no other. In those three its own O, and its N except on a nitride, are crowded as its other fragments are. No other solid has a surface of its own, so the model can miss the growth of an oxide that ends a real window. The cycles ended sooner only where they repeated exactly, or were very slow to integrate. Any others are marked as still changing if their deposit varied by over 5% plus 0.005 atoms a nm² in the last 30, unless they swing. A swing's mean can depend on the time steps. Bare foreign adatoms that are under 1e-20 a site name no solid, unless the face also holds islands of them, or bare carbon chains.", "crowding": "A fragment's binding weakens as in DFT's layers of it, or of one with the same two or more atoms other than H, and steeply beyond the densest, which a small cell can make too sharp for a large ligand. Any other, and NH3, is raised by the layer's spreading pressure times its van der Waals footprint, and if it's volatile by at most its binding. Any attraction in DFT's layers is left out, unless single atoms gather into islands. A gas with a calculated vapour pressure counts as volatile above 1e-4 Pa, a sharp switch that can itself start or stop the growth. Only this cycle's own layers lend their curves, so another cycle on this face may crowd the same fragment differently. A molecule that may lie on top of the layer takes almost no room, so one that evaporates slowly can pile up past a layer. A metal complex's saddle is raised as its reactants are, and any other by the mean of its two sides. There are no hydrogen bonds between unlike species, so NH3 and H2O are hindered too much. In 5678 of our rev-vdW-DF2 calculations of a fragment or a saddle in a layer of another, made after this rule was chosen, the mean rise was 0.52 eV, and 0.80 eV by this rule, whose mean error was 0.50 eV (77% of the rises' mean size). 40% of those layers were of O, CO, Cl or F, and 75% on pure metals. A full layer can jam, since a step's products need their whole size in it, which can give a false lack of growth. Growth can be very sensitive to those sizes: making one residue 7% smaller cut one cycle's a hundredfold, and giving fragments that differ only in H their own sizes, in place of one, moved some onsets by over 200 K, in several functionals alike. The model also assumes that H crowds only H, that bare metal atoms crowd only each other, that a co-reactant's own O, N, halogen, Si, B, Al or Zn species crowd only each other (but for O beside a halide or oxide precursor), and that all the rest crowd each other. In DFT's layers those groups do crowd each other. The assumption stands in for a real layer's defects and for reactions on top of it, so the groups' amounts can add up to more than a real face holds. One further run has a single group. Where a layer was calculated in two cells, and its lone fragment binds more strongly in the wider one than in the narrower, that gain counts as part of the crowding here, also for the fragments that take its curve, and so isn't in the printed steps."}, "checks_against_measurements": ["This model missed our pass mark against published processes (70% of each outcome right, and temperatures within 50 K, better than guessing their median and 75% in order). So did an earlier version, whose cases guided its changes. It ran at its own doses, on flat faces, and is fitted to no case, but wasn't built blind to any. Growth counted, self-limited or not, at any temperature that the paper tried, unless one foreign solid stayed favoured. The figures are rev-vdW-DF2's. Its new cases are too few for a pass. Of 6 processes that grew the metal, it grew it in 3, but all of those are just old cases with one more dose. In 6 that grew an oxide or a nitride, it grew no metal, but nothing else either. For 7 precursors, its temperatures of decomposition were a mean 219 K from the published ones (42% of the absolute temperature; +162 K with its sign), or 120 K (23%; +40 K) if their carbon can become graphite, against 85 K for guessing their median. Many of the published ones are only upper bounds, and one is disputed. On the old cases, which are no test of the changes, it grew the metal in 19 of the 24 that did (RPBE in 4, and rev-vdW-DF2 in 2 if every adsorbate crowds every other), and wrongly in 3 of the 11 that didn't. It was off by 78 K (16%; +58 K) in 18 lowest reported temperatures of growth, against 47 K for guessing, and by 267 K (50%; +255 K) in 8 of decomposition, or 126 K (24%; +37 K) with graphite, against 86 K. Temperatures outside 50 to 650 °C count as those ends, and without graphite 9 of the 15 precursors didn't decompose below 650 °C. Most of the processes that grew the metal burn the ligands of Ru, Rh or Ir, and none confirms the model's growth from a chloride, or of a silicide or an aluminide.", "Against the tabulated enthalpies of 26 whole reactions of 12 precursors (halides, carbonyls and RuO₄), for each molecule of precursor, the mean absolute error was 1.57 eV (47% of the mean size) in rev-vdW-DF2, 1.59 (47%) in r²SCAN+rVV10, 1.94 (57%) in optB88-vdW and 1.76 (52%) in RPBE. Every one was too far uphill in every method, so the methods' spread doesn't show this error. VASP repeated three of them in all but RPBE, and was a further 0.05 to 0.36 eV uphill (2% to 13% of the error). In rev-vdW-DF2, 93 differences between them of over 0.3 eV (5.1 on average) were 15% off, and 95% had the right sign. So rev-vdW-DF2 missed our pass mark (0.5 eV and 15%). For 3 that burn two precursors' ligands, the mean absolute error was 5.53 eV (8.9% of the mean size) in rev-vdW-DF2, 4.46 (7.1%) in r²SCAN+rVV10, 5.67 (9.1%) in optB88-vdW and 4.88 (7.8%) in RPBE. So rev-vdW-DF2 missed our pass mark (the same).", "Against 15 barriers of small molecules on Ru, Rh, Ir and NiAl, derived from measurements (three are those of functionals that match molecular beams, one of them RPBE), the mean absolute error was 0.41 eV (46% of the mean size) in rev-vdW-DF2, 0.50 (55%) in r²SCAN+rVV10, 0.35 (39%) in optB88-vdW and 0.16 (18%) in RPBE. On average rev-vdW-DF2 put the 7 from the gas 0.56 eV (77%) too low, the 5 splittings on the surface 0.29 eV (31%) too low and the 3 recombinations 0.28 eV (22%) too high. In rev-vdW-DF2, 29 differences between them of over 0.2 eV (0.87 on average) were 58% off, and 86% had the right sign. So rev-vdW-DF2 missed our pass mark (0.2 eV and 25%, with differences under 50% off and 85% right in sign). RPBE met it. Trends between faces are barely tested. No measured case had a halogen, a precursor or a large ligand, or was on Mo or a silicide.", "Against 9 binding energies of H, O and small molecules on Ru, Rh and Ir, derived from measurements, the mean absolute error was 0.33 eV (29% of the mean size) in rev-vdW-DF2, 0.49 (43%) in r²SCAN+rVV10, 0.33 (29%) in optB88-vdW and 0.29 (25%) in RPBE. In rev-vdW-DF2, all of them were too strong. RPBE's error is mostly that of NH₃ and two alkanes, which it binds too weakly or not at all. In rev-vdW-DF2, 7 differences between them of over 0.2 eV (0.61 on average) were 25% off, and 100% had the right sign. So rev-vdW-DF2 missed our pass mark (0.2 eV and 25%, with differences under 50% off and 85% right in sign). Trends between faces are barely tested. No measured case had a halogen, a precursor or a large ligand, or was on Mo or a compound."], "this_network": {"fragments": 96, "steps": {"with a saddle": 134, "with an estimated top": 3}, "layers": 18}, "how_steps_are_given": "Each functional's list is the reaction energy and the barrier (electronic, in eV), and log10 of the rate constant per second at 200, 300 and 400 °C. All are for the bare face, and count from reactants that lie apart, so crowding changes them. A rate is the constant times each reactant's coverage, and a landing's is for one site at its dose's pressure. The bonds and the prefactor are rev-vdW-DF2's, and the prefactor goes with the electronic barrier at 300 °C. The lists of fastest steps rank only scissions, chosen transfers and desorption, and not additions or most other reverse steps, which may be faster.", "cycle": {"simulation": "rev-vdW-DF2's at 375 °C", "outcome": "self-limited growth", "its last cycle's balance for each Rh atom, to two figures, without traces but with side reactions, which an endless supply of gas can make huge": "Rh(acac)(cod)(g) + 660 N2H4(g) → Rh(s) + 180 NHNH(g) + 11 HCN(g) + 2 CO(g) + 1200 H2(g) + 480 N2(g) + 0.25 NH3(g)", "route": "One closed route along that cycle's net flows, for one unit of Rh. Others run beside it, so its net reaction needn't be the balance.", "net": {"reaction": "Rh(acac)(cod)(g) + 11/2 N2H4(g) → Rh(s) + 11 HCN(g) + 2 CO(g) + 15 H2(g)", "electronic energy, and free energy at 200, 300 and 400 °C with each gas at 1 bar, in eV": {"rev-vdW-DF2": [16.85, -1.94, -4.99, -8.07], "r²SCAN+rVV10": [19.15, 0.37, -2.68, -5.77], "optB88-vdW": [15.64, -3.14, -6.19, -9.28], "RPBE": [13.91, -4.88, -7.92, -11.01]}, "agreement": "The functionals agree on the sign at 300 °C, where they differ by up to 5.24 eV, or 96% of its mean size.", "by_other_methods": {"about": "Enthalpy at 298 K, partly from measurement. The gases and the solid's free atoms are in each method, in Gaussians, with rev-vdW-DF2's vibrations. The atoms condense by their elements' measured enthalpies of sublimation (CRC Handbook, 2000), and a compound forms from its elements in rev-vdW-DF2. It has no spin–orbit coupling, whose lowering of a heavy atom would put deposition further downhill. No rate or simulation uses it. Against the tabulated enthalpies of 12 reductions of gaseous halides and oxides by H₂, the mean absolute error was 0.46 eV (20% of the mean size) in ωB97M-V, 0.55 (23%) in ωB97M(2) and 0.35 (15%) in CCSD(T). So ωB97M-V missed our pass mark (0.5 eV and 15%). On the 26 reactions by which the slabs' methods were checked, the mean absolute error was 0.72 eV (21% of the mean size) in ωB97M-V, 0.85 (25%) in ωB97M(2) and 0.32 (9.4%) in CCSD(T). On the 3 that burn ligands, the mean absolute error was 1.68 eV (2.7% of the mean size) in ωB97M-V, 1.68 (2.7%) in ωB97M(2) and 0.32 (2.1%) in CCSD(T) (on the 1 that gave a value). No scored case had Rh or Ir.", "enthalpy_at_25_°C_eV": {"CCSD(T)": 9.93, "ωB97M-V": 11.5, "ωB97M(2)": 10.84}}}, "doses": [{"dose": "Rh(acac)(cod)", "sum": "Rh(acac)(cod)(g) → Rh(s) + 1/3 CCHCHCHC* + 7/3 CCHCHC* + 2 CO(g) + 20/3 H2(g)", "steps": [{"step": "Rh(acac)(cod)(g) → Rh(acac)(cod)*", "rev-vdW-DF2": [-2.69, 0.0, 3.7, 3.6, 3.6], "r²SCAN+rVV10": [-3.38, 0.0, 3.7, 3.6, 3.6], "optB88-vdW": [-2.74, 0.0, 3.7, 3.6, 3.6], "RPBE": [0.5, 0.5, -8.7, -7.8, -7.1]}, {"step": "Rh(acac)(cod)* → Rh(cod)* + acac*", "rev-vdW-DF2": [0.01, 0.35, 10.0, 10.7, 11.2], "r²SCAN+rVV10": [0.12, 0.48, 8.7, 9.6, 10.3], "optB88-vdW": [0.04, 0.36, 9.9, 10.6, 11.1], "RPBE": [-0.37, 0.08, 12.9, 13.1, 13.1], "bonds_at_the_saddle": "Rh–O 3.06 Å", "log10_prefactor": 13.8}, {"step": "Rh(cod)* → Rh(cyclo[CH2CH2CHCHCH2CHCHCH])* + H*", "rev-vdW-DF2": [0.12, 0.98, 3.3, 4.9, 6.0], "r²SCAN+rVV10": [0.09, 0.9, 4.1, 5.5, 6.6], "optB88-vdW": [0.18, 1.06, 2.4, 4.2, 5.4], "RPBE": [0.2, 1.36, -0.8, 1.5, 3.2], "bonds_at_the_saddle": "C–H 1.18 Å", "log10_prefactor": 13.5}, {"step": "Rh(cyclo[CH2CH2CHCHCH2CHCHCH])* → Rh* + cyclo[CH2CH2CHCHCH2CHCHCH]*", "note": "Its top is the highest of several saddles.", "rev-vdW-DF2": [0.19, 1.14, 1.4, 3.3, 4.5], "r²SCAN+rVV10": [-0.02, 1.01, 2.8, 4.4, 5.5], "optB88-vdW": [0.3, 1.21, 0.6, 2.6, 4.0], "RPBE": [1.02, 1.96, -7.3, -4.0, -1.6], "bonds_at_the_saddle": "Rh–C 2.02 Å", "log10_prefactor": 13.3}, {"step": "cyclo[CH2CH2CHCHCH2CHCHCH]* → cyclo[CH2CHCHCHCH2CHCHCH]* + H*", "rev-vdW-DF2": [-0.43, 0.4, 9.9, 10.5, 10.9], "r²SCAN+rVV10": [-0.5, 0.38, 10.1, 10.6, 11.0], "optB88-vdW": [-0.34, 0.5, 8.9, 9.6, 10.2], "RPBE": [-0.25, 0.55, 8.4, 9.2, 9.8], "bonds_at_the_saddle": "C–H 1.48 Å", "log10_prefactor": 14.0}, {"step": "cyclo[CH2CHCHCHCH2CHCHCH]* → cyclo[CCHCH2CHCHCHCH2CH]* + H*", "rev-vdW-DF2": [0.06, 0.55, 8.6, 9.4, 10.0], "r²SCAN+rVV10": [0.03, 0.55, 8.5, 9.3, 9.9], "optB88-vdW": [0.13, 0.62, 7.8, 8.7, 9.4], "RPBE": [0.11, 0.61, 7.9, 8.8, 9.5], "bonds_at_the_saddle": "C–H 1.62 Å", "log10_prefactor": 14.2}, {"step": "cyclo[CCHCH2CHCHCHCH2CH]* → cyclo[CCCH2CHCHCHCH2CH]* + H*", "rev-vdW-DF2": [-0.12, 0.45, 9.4, 10.1, 10.5], "r²SCAN+rVV10": [-0.14, 0.46, 9.3, 10.0, 10.4], "optB88-vdW": [-0.06, 0.51, 8.8, 9.5, 10.1], "RPBE": [-0.08, 0.5, 8.9, 9.6, 10.1], "bonds_at_the_saddle": "C–H 1.57 Å", "log10_prefactor": 14.0}, {"step": "cyclo[CCCH2CHCHCHCH2CH]* → cyclo[CCCH2CHCHCCH2CH]* + H*", "rev-vdW-DF2": [-0.08, 0.58, 8.2, 9.0, 9.6], "r²SCAN+rVV10": [-0.11, 0.59, 8.0, 8.9, 9.5], "optB88-vdW": [0.08, 0.73, 6.6, 7.7, 8.5], "RPBE": [0.13, 0.79, 6.0, 7.2, 8.1], "bonds_at_the_saddle": "C–H 1.52 Å", "log10_prefactor": 14.1}, {"step": "cyclo[CCCH2CHCHCCH2CH]* → cyclo[CCCH2CHCHCCHCH]* + H*", "rev-vdW-DF2": [-0.29, 0.53, 9.0, 9.7, 10.3], "r²SCAN+rVV10": [-0.36, 0.49, 9.4, 10.1, 10.6], "optB88-vdW": [-0.18, 0.66, 7.6, 8.6, 9.3], "RPBE": [-0.19, 0.64, 7.9, 8.8, 9.5], "bonds_at_the_saddle": "C–H 1.49 Å", "log10_prefactor": 14.4}, {"step": "cyclo[CCCH2CHCHCCHCH]* → cyclo[CCCHCHCCHCHCH]* + H*", "rev-vdW-DF2": [-0.32, 0.69, 7.0, 8.1, 8.8], "r²SCAN+rVV10": [-0.42, 0.64, 7.4, 8.4, 9.2], "optB88-vdW": [-0.28, 0.76, 6.1, 7.4, 8.3], "RPBE": [-0.28, 0.75, 6.2, 7.5, 8.3], "bonds_at_the_saddle": "C–H 1.48 Å", "log10_prefactor": 14.1}, {"step": "cyclo[CCCHCHCCHCHCH]* → CCHCHCHCCHCHC*", "rev-vdW-DF2": [-0.56, 0.98, 3.1, 4.8, 6.1], "r²SCAN+rVV10": [-0.74, 0.96, 3.2, 4.9, 6.2], "optB88-vdW": [-0.52, 1.02, 2.5, 4.4, 5.7], "RPBE": [-0.53, 1.0, 2.8, 4.6, 5.9], "bonds_at_the_saddle": "C–C 1.95 Å", "log10_prefactor": 13.4}, {"step": "acac* → CH3C(O)CHC(CH2)O* + H*", "rev-vdW-DF2": [-0.29, 0.39, 10.5, 11.1, 11.4], "r²SCAN+rVV10": [-0.41, 0.32, 11.2, 11.6, 11.9], "optB88-vdW": [-0.25, 0.46, 9.8, 10.4, 10.9], "RPBE": [-0.26, 0.43, 10.1, 10.7, 11.2], "bonds_at_the_saddle": "C–H 1.42 Å", "log10_prefactor": 14.5}, {"step": "CH3C(O)CHC(CH2)O* → CH2C(O)CHC(CH2)O* + H*", "rev-vdW-DF2": [-0.4, 0.26, 10.7, 10.9, 11.1], "r²SCAN+rVV10": [-0.52, 0.2, 11.3, 11.4, 11.6], "optB88-vdW": [-0.29, 0.39, 9.3, 9.8, 10.2], "RPBE": [-0.12, 0.52, 7.9, 8.7, 9.2], "bonds_at_the_saddle": "C–H 1.44 Å", "log10_prefactor": 13.2}, {"step": "CH2C(O)CHC(CH2)O* → CH2C(O)CHC(CH)O* + H*", "rev-vdW-DF2": [0.54, 1.13, 3.2, 5.1, 6.4], "r²SCAN+rVV10": [0.63, 1.24, 2.0, 4.1, 5.5], "optB88-vdW": [0.62, 1.2, 2.4, 4.4, 5.8], "RPBE": [0.38, 0.99, 4.7, 6.3, 7.4], "bonds_at_the_saddle": "C–H 1.58 Å", "log10_prefactor": 15.0}, {"step": "CH2C(O)CHC(CH)O* → CH2C(O)CHCO* + CH*", "rev-vdW-DF2": [-0.68, 0.52, 7.8, 8.7, 9.4], "r²SCAN+rVV10": [-0.86, 0.52, 7.8, 8.7, 9.4], "optB88-vdW": [-0.59, 0.6, 7.0, 8.1, 8.8], "RPBE": [-0.45, 0.65, 6.4, 7.6, 8.4], "bonds_at_the_saddle": "C–C 1.82 Å", "log10_prefactor": 13.3}, {"step": "CCHCHCHCCHCHC* → CCHCHCHC* + CHCHC*", "times": "1/3", "rev-vdW-DF2": [0.22, 1.32, 0.3, 2.7, 4.4], "r²SCAN+rVV10": [0.16, 1.37, -0.3, 2.2, 4.0], "optB88-vdW": [0.2, 1.28, 0.7, 3.0, 4.7], "RPBE": [0.06, 1.23, 1.3, 3.5, 5.1], "bonds_at_the_saddle": "C–C 2.01 Å", "log10_prefactor": 14.3}, {"step": "CCHCHCHCCHCHC* → CHCHCHC* + CCHCHC*", "times": "2/3", "rev-vdW-DF2": [0.26, 1.37, -0.4, 2.1, 3.9], "r²SCAN+rVV10": [0.2, 1.45, -1.3, 1.3, 3.2], "optB88-vdW": [0.35, 1.34, -0.1, 2.3, 4.1], "RPBE": [0.24, 1.23, 1.1, 3.3, 4.9], "bonds_at_the_saddle": "C–C 1.98 Å", "log10_prefactor": 14.1}, {"step": "CH2C(O)CHCO* → CH2C(CH)O* + CO*", "rev-vdW-DF2": [-0.26, 0.82, 5.4, 6.9, 7.9], "r²SCAN+rVV10": [-0.28, 0.91, 4.4, 6.1, 7.3], "optB88-vdW": [-0.23, 0.81, 5.5, 7.0, 8.0], "RPBE": [-0.44, 0.6, 7.7, 8.8, 9.6], "bonds_at_the_saddle": "C–C 1.83 Å", "log10_prefactor": 14.1}, {"step": "CH2C(CH)O* → CH2C(C)O* + H*", "rev-vdW-DF2": [-0.1, 0.45, 10.3, 10.9, 11.4], "r²SCAN+rVV10": [-0.17, 0.56, 9.1, 10.0, 10.6], "optB88-vdW": [-0.02, 0.47, 10.1, 10.8, 11.3], "RPBE": [-0.04, 0.23, 12.6, 12.9, 13.1], "bonds_at_the_saddle": "C–H 1.55 Å", "log10_prefactor": 14.9}, {"step": "CH2C(C)O* → CH2CO* + C*", "rev-vdW-DF2": [-0.29, 0.55, 8.4, 9.3, 10.0], "r²SCAN+rVV10": [-0.39, 0.65, 7.3, 8.5, 9.3], "optB88-vdW": [-0.27, 0.54, 8.5, 9.4, 10.1], "RPBE": [-0.27, 0.39, 10.1, 10.8, 11.2], "bonds_at_the_saddle": "C–C 1.99 Å", "log10_prefactor": 14.2}, {"step": "CHCHCHC* → CCHCHC* + H*", "times": "2/3", "rev-vdW-DF2": [-0.25, 0.33, 10.8, 11.2, 11.5], "r²SCAN+rVV10": [-0.31, 0.3, 11.0, 11.4, 11.7], "optB88-vdW": [-0.21, 0.38, 10.2, 10.7, 11.1], "RPBE": [-0.23, 0.36, 10.4, 10.9, 11.3], "bonds_at_the_saddle": "C–H 1.57 Å", "log10_prefactor": 14.1}, {"step": "CH2CO* → CHCO* + H*", "rev-vdW-DF2": [-0.17, 0.5, 9.6, 10.3, 10.8], "r²SCAN+rVV10": [-0.14, 0.56, 8.9, 9.7, 10.3], "optB88-vdW": [-0.12, 0.55, 9.0, 9.8, 10.4], "RPBE": [-0.26, 0.4, 10.6, 11.2, 11.6], "bonds_at_the_saddle": "C–H 1.54 Å", "log10_prefactor": 14.7}, {"step": "CHCO* → CO* + CH*", "rev-vdW-DF2": [-1.19, 0.24, 11.0, 11.4, 11.7], "r²SCAN+rVV10": [-1.33, 0.2, 11.4, 11.8, 12.0], "optB88-vdW": [-1.13, 0.32, 10.1, 10.7, 11.0], "RPBE": [-1.11, 0.31, 10.2, 10.8, 11.1], "bonds_at_the_saddle": "C–C 1.59 Å", "log10_prefactor": 13.5}, {"step": "CO* → CO(g)", "times": "2", "rev-vdW-DF2": [2.1, 2.1, -5.7, -1.9, 0.7], "r²SCAN+rVV10": [2.3, 2.3, -7.8, -3.7, -0.8], "optB88-vdW": [2.0, 2.0, -4.6, -1.0, 1.5], "RPBE": [1.58, 1.58, -0.2, 2.7, 4.6], "log10_prefactor": 16.6}, {"step": "2 CH* → C2H2*", "times": "2/3", "rev-vdW-DF2": [0.46, 1.14, 0.6, 2.8, 4.3], "r²SCAN+rVV10": [0.57, 1.21, -0.1, 2.1, 3.7], "optB88-vdW": [0.4, 1.13, 0.7, 2.9, 4.4], "RPBE": [0.4, 1.13, 0.8, 2.9, 4.4], "bonds_at_the_saddle": "C–C 2.31 Å", "log10_prefactor": 12.8}, {"step": "C2H2* → CHC* + H*", "times": "2/3", "rev-vdW-DF2": [0.27, 0.97, 4.6, 6.2, 7.3], "r²SCAN+rVV10": [0.17, 0.93, 5.1, 6.6, 7.7], "optB88-vdW": [0.4, 1.09, 3.3, 5.1, 6.4], "RPBE": [0.39, 1.09, 3.3, 5.1, 6.4], "bonds_at_the_saddle": "C–H 1.61 Å", "log10_prefactor": 14.7}, {"step": "CHC* + CH* → CHCHC*", "times": "2/3", "rev-vdW-DF2": [0.07, 1.21, 0.1, 2.3, 3.9], "r²SCAN+rVV10": [0.16, 1.35, -1.4, 1.2, 2.9], "optB88-vdW": [0.0, 1.17, 0.5, 2.7, 4.2], "RPBE": [0.01, 1.19, 0.3, 2.5, 4.1], "bonds_at_the_saddle": "C–C 2.00 Å", "log10_prefactor": 13.0}, {"step": "CHCHC* + C* → CCHCHC*", "rev-vdW-DF2": [-0.54, 0.99, 2.3, 4.2, 5.5], "r²SCAN+rVV10": [-0.39, 1.15, 0.7, 2.8, 4.3], "optB88-vdW": [-0.56, 1.0, 2.2, 4.1, 5.4], "RPBE": [-0.59, 0.99, 2.4, 4.2, 5.5], "bonds_at_the_saddle": "C–C 2.08 Å", "log10_prefactor": 12.9}, {"step": "2 H* → H2*, with no saddle by assumption", "times": "20/3", "note": "Many starts of H2* fell apart as they relaxed on the learned potential PET-MAD, so the simulation lets it split and rejoin with no saddle, beside any path that has one. DFT didn't test that.", "reaction_energy_eV": {"rev-vdW-DF2": 0.57, "r²SCAN+rVV10": 0.62, "optB88-vdW": 0.53, "RPBE": 0.53}}, {"step": "H2* → H2(g)", "times": "20/3", "rev-vdW-DF2": [0.47, 0.47, 9.4, 10.2, 10.7], "r²SCAN+rVV10": [0.65, 0.65, 7.4, 8.6, 9.3], "optB88-vdW": [0.39, 0.39, 10.3, 10.9, 11.3], "RPBE": [0.22, 0.22, 12.0, 12.3, 12.6], "log10_prefactor": 14.3}, {"step": "Rh* → Rh(s)", "reaction_energy_eV": {"rev-vdW-DF2": -1.55, "r²SCAN+rVV10": -1.62, "optB88-vdW": -1.47, "RPBE": -1.36}}]}, {"dose": "N2H4", "sum": "1/3 CCHCHCHC* + 7/3 CCHCHC* + 11/2 N2H4(g) → 11 HCN(g) + 25/3 H2(g)", "steps": [{"step": "CCHCHCHC* → CHCHCHC* + C*", "times": "1/3", "rev-vdW-DF2": [0.58, 1.68, -4.7, -1.6, 0.5], "r²SCAN+rVV10": [0.44, 1.68, -4.7, -1.7, 0.5], "optB88-vdW": [0.71, 1.69, -4.8, -1.8, 0.4], "RPBE": [0.76, 1.72, -5.2, -2.0, 0.2], "bonds_at_the_saddle": "C–C 2.31 Å", "log10_prefactor": 13.1}, {"step": "CHCHCHC* → CCHCHC* + H*", "times": "1/3", "values": "as above"}, {"step": "CCHCHC* → CHCHC* + C*", "times": "8/3", "rev-vdW-DF2": [0.54, 1.53, -2.7, 0.0, 2.0], "r²SCAN+rVV10": [0.39, 1.54, -2.8, 0.0, 1.9], "optB88-vdW": [0.56, 1.56, -3.1, -0.3, 1.7], "RPBE": [0.59, 1.58, -3.3, -0.4, 1.6], "bonds_at_the_saddle": "C–C 2.08 Å", "log10_prefactor": 13.5}, {"step": "N2H4(g) → N2H4*", "times": "11/2", "rev-vdW-DF2": [-1.56, 0.0, 5.2, 5.1, 5.1], "r²SCAN+rVV10": [-1.76, 0.0, 5.2, 5.1, 5.1], "optB88-vdW": [-1.52, 0.0, 5.2, 5.1, 5.1], "RPBE": [-0.6, 0.0, 5.2, 5.1, 5.1]}, {"step": "CHCHC* → CHC* + CH*", "times": "8/3", "rev-vdW-DF2": [-0.07, 1.14, 2.0, 4.1, 5.5], "r²SCAN+rVV10": [-0.16, 1.19, 1.5, 3.6, 5.1], "optB88-vdW": [0.0, 1.17, 1.7, 3.8, 5.2], "RPBE": [-0.01, 1.18, 1.6, 3.7, 5.2], "bonds_at_the_saddle": "C–C 2.00 Å", "log10_prefactor": 14.1}, {"step": "N2H4* → 2 NH2*", "times": "11/2", "rev-vdW-DF2": [-1.3, 0.39, 9.8, 10.4, 10.8], "r²SCAN+rVV10": [-1.44, 0.49, 8.8, 9.5, 10.1], "optB88-vdW": [-1.33, 0.33, 10.4, 10.9, 11.2], "RPBE": [-1.26, 0.33, 10.4, 10.9, 11.2], "bonds_at_the_saddle": "N–N 2.05 Å", "log10_prefactor": 13.8}, {"step": "CHC* → CH* + C*", "times": "8/3", "rev-vdW-DF2": [-0.45, 0.87, 3.6, 5.2, 6.3], "r²SCAN+rVV10": [-0.57, 0.85, 3.9, 5.4, 6.5], "optB88-vdW": [-0.45, 0.86, 3.7, 5.2, 6.3], "RPBE": [-0.42, 0.87, 3.6, 5.1, 6.3], "bonds_at_the_saddle": "C–C 2.29 Å", "log10_prefactor": 12.8}, {"step": "NH2* → NH* + H*", "times": "11", "rev-vdW-DF2": [-0.28, 0.91, 5.2, 6.6, 7.6], "r²SCAN+rVV10": [-0.34, 0.91, 5.1, 6.5, 7.6], "optB88-vdW": [-0.22, 0.98, 4.4, 6.0, 7.1], "RPBE": [-0.19, 1.01, 4.0, 5.7, 6.8], "bonds_at_the_saddle": "N–H 1.41 Å", "log10_prefactor": 14.6}, {"step": "CH* → C* + H*", "times": "16/3", "rev-vdW-DF2": [0.28, 1.03, 3.5, 5.2, 6.4], "r²SCAN+rVV10": [0.17, 0.98, 3.9, 5.6, 6.8], "optB88-vdW": [0.35, 1.09, 2.8, 4.6, 5.9], "RPBE": [0.37, 1.1, 2.7, 4.5, 5.9], "bonds_at_the_saddle": "C–H 1.61 Å", "log10_prefactor": 14.2}, {"step": "NH* → H* + N*", "times": "11", "rev-vdW-DF2": [0.08, 1.17, 2.4, 4.3, 5.7], "r²SCAN+rVV10": [-0.01, 1.18, 2.2, 4.2, 5.6], "optB88-vdW": [0.15, 1.23, 1.8, 3.8, 5.3], "RPBE": [0.13, 1.2, 2.0, 4.0, 5.4], "bonds_at_the_saddle": "N–H 1.46 Å", "log10_prefactor": 14.6}, {"step": "C* + N* → CN*", "times": "11", "rev-vdW-DF2": [0.47, 1.88, -6.2, -2.8, -0.4], "r²SCAN+rVV10": [0.58, 2.05, -8.1, -4.3, -1.6], "optB88-vdW": [0.36, 1.87, -6.2, -2.8, -0.3], "RPBE": [0.3, 1.81, -5.5, -2.2, 0.2], "bonds_at_the_saddle": "C–N 1.84 Å", "log10_prefactor": 13.7}, {"step": "CN* + H* → HCN*", "times": "11", "rev-vdW-DF2": [-0.02, 0.82, 4.6, 6.1, 7.2], "r²SCAN+rVV10": [0.11, 0.87, 4.0, 5.6, 6.8], "optB88-vdW": [-0.05, 0.84, 4.4, 5.9, 7.0], "RPBE": [-0.04, 0.81, 4.6, 6.1, 7.2], "bonds_at_the_saddle": "C–H 1.44 Å", "log10_prefactor": 13.3}, {"step": "HCN* → HCN(g)", "times": "11", "rev-vdW-DF2": [1.53, 1.53, 0.9, 3.6, 5.5], "r²SCAN+rVV10": [1.79, 1.79, -1.9, 1.4, 3.6], "optB88-vdW": [1.42, 1.42, 2.1, 4.7, 6.4], "RPBE": [0.79, 0.79, 8.8, 10.2, 11.1], "log10_prefactor": 17.1}, {"step": "2 H* → H2*", "times": "25/3", "rev-vdW-DF2": [0.57, 0.59, 7.6, 8.9, 9.8], "r²SCAN+rVV10": [0.62, 0.63, 7.1, 8.5, 9.4], "optB88-vdW": [0.53, 0.57, 8.1, 9.3, 10.1], "RPBE": [0.53, 0.55, 8.1, 9.3, 10.1], "bonds_at_the_saddle": "H–H 1.17 Å", "log10_prefactor": 14.1}, {"step": "H2* → H2(g)", "times": "25/3", "values": "as above"}]}]}, "competing_reactions": {"fastest_steps_of_each_reactant_and_ligand": {"Rh(acac)(cod)*": [{"step": "Rh(acac)(cod)* → Rh(cod)* + acac*", "values": "as above"}, {"step": "Rh(acac)(cod)* → Rh(CH3C(O)CHC(CH2)O)(cod)* + H*", "rev-vdW-DF2": [-0.3, 0.44, 9.5, 10.1, 10.5], "r²SCAN+rVV10": [-0.43, 0.38, 10.1, 10.6, 11.0], "optB88-vdW": [-0.22, 0.55, 8.4, 9.2, 9.8], "RPBE": [-0.17, 0.55, 8.3, 9.1, 9.7], "bonds_at_the_saddle": "C–H 1.40 Å", "log10_prefactor": 14.0}, {"step": "Rh(acac)(cod)* → Rh(cyclo[CH2CH2CHCHCH2CHCHCH])(acac)* + H*", "rev-vdW-DF2": [-0.28, 0.74, 6.5, 7.6, 8.4], "r²SCAN+rVV10": [-0.43, 0.71, 6.8, 7.8, 8.6], "optB88-vdW": [-0.13, 0.89, 4.9, 6.2, 7.2], "RPBE": [0.23, 1.06, 3.1, 4.8, 6.0], "bonds_at_the_saddle": "C–H 1.54 Å", "log10_prefactor": 14.1}, {"step": "Rh(acac)(cod)* → Rh(acac)(cod)(g)", "rev-vdW-DF2": [2.69, 2.69, -8.6, -3.6, -0.1], "r²SCAN+rVV10": [3.38, 3.38, -16.0, -9.6, -5.2], "optB88-vdW": [2.74, 2.74, -9.2, -4.1, -0.5], "RPBE": [-0.5, 0.0, 13.0, 13.1, 13.1], "log10_prefactor": 20.0}], "N2H4*": [{"step": "acac* + N2H4* → Hacac* + NH2NH*", "rev-vdW-DF2": [-0.29, 0.26, 10.4, 10.7, 10.9], "r²SCAN+rVV10": [-0.32, 0.28, 10.3, 10.6, 10.8], "optB88-vdW": [-0.24, 0.29, 10.2, 10.5, 10.7], "RPBE": [-0.22, 0.37, 9.3, 9.8, 10.1], "bonds_at_the_saddle": "N–H 1.57 Å, O–H 1.08 Å", "log10_prefactor": 13.0}, {"step": "N2H4* → 2 NH2*", "values": "as above"}, {"step": "N2H4* → NH2NH* + H*", "rev-vdW-DF2": [-0.4, 0.83, 5.9, 7.1, 8.0], "r²SCAN+rVV10": [-0.5, 0.88, 5.4, 6.7, 7.6], "optB88-vdW": [-0.35, 0.86, 5.7, 6.9, 7.8], "RPBE": [-0.28, 0.88, 5.5, 6.7, 7.6], "bonds_at_the_saddle": "N–H 1.57 Å", "log10_prefactor": 14.4}, {"step": "N2H4* → N2H4(g)", "rev-vdW-DF2": [1.56, 1.56, 1.1, 3.8, 5.7], "r²SCAN+rVV10": [1.76, 1.76, -1.0, 2.1, 4.2], "optB88-vdW": [1.52, 1.52, 1.6, 4.2, 6.0], "RPBE": [0.6, 0.6, 11.4, 12.3, 12.9], "log10_prefactor": 17.6}], "acac*": [{"step": "acac* → CH3C(O)CHC(CH2)O* + H*", "values": "as above"}, {"step": "acac* + N2H4* → Hacac* + NH2NH*", "values": "as above"}], "cod*": [{"step": "cod* → cyclo[CH2CH2CHCHCH2CHCHCH]* + H*", "rev-vdW-DF2": [-0.63, 0.23, 11.5, 11.7, 11.9], "r²SCAN+rVV10": [-0.7, 0.22, 11.5, 11.7, 11.9], "optB88-vdW": [-0.54, 0.31, 10.6, 11.0, 11.3], "RPBE": [-0.46, 0.35, 10.1, 10.6, 11.0], "bonds_at_the_saddle": "C–H 1.33 Å", "log10_prefactor": 13.7}, {"step": "cod* → cod(g)", "rev-vdW-DF2": [2.06, 2.06, -3.5, 0.4, 3.1], "r²SCAN+rVV10": [2.57, 2.57, -9.0, -4.1, -0.8], "optB88-vdW": [1.95, 1.95, -2.3, 1.3, 3.9], "RPBE": [-0.06, 0.0, 13.0, 13.1, 13.1], "log10_prefactor": 18.5}]}, "the_precursor_alone": {"about": "One dose and purge of the precursor on the clean face at 400 °C, in rev-vdW-DF2's simulation.", "gases_given_off_less_taken_up_per_nm2": {"H2(g)": 11, "CO(g)": 3.3, "Rh(acac)(cod)(g)": -1.7}, "left_on_each_nm2": {"CCHCHC*": 2.9, "CCHCHCHC*": 1.4}, "one_of_its_routes": "Rh(acac)(cod)(g) → Rh(s) + CCHCHCHC* + 3/2 CCHCHC* + 2 CO(g) + 13/2 H2(g)", "steps": [{"step": "Rh(acac)(cod)(g) → Rh(acac)(cod)*", "values": "as above"}, {"step": "Rh(acac)(cod)* → Rh(cod)* + acac*", "values": "as above"}, {"step": "Rh(cod)* → Rh(cyclo[CH2CH2CHCHCH2CHCHCH])* + H*", "values": "as above"}, {"step": "Rh(cyclo[CH2CH2CHCHCH2CHCHCH])* → Rh* + cyclo[CH2CH2CHCHCH2CHCHCH]*", "values": "as above"}, {"step": "cyclo[CH2CH2CHCHCH2CHCHCH]* → cyclo[CH2CHCHCHCH2CHCHCH]* + H*", "values": "as above"}, {"step": "cyclo[CH2CHCHCHCH2CHCHCH]* → cyclo[CCHCH2CHCHCHCH2CH]* + H*", "values": "as above"}, {"step": "cyclo[CCHCH2CHCHCHCH2CH]* → cyclo[CCCH2CHCHCHCH2CH]* + H*", "values": "as above"}, {"step": "cyclo[CCCH2CHCHCHCH2CH]* → cyclo[CCCH2CHCHCCH2CH]* + H*", "values": "as above"}, {"step": "cyclo[CCCH2CHCHCCH2CH]* → cyclo[CCCH2CHCHCCHCH]* + H*", "values": "as above"}, {"step": "cyclo[CCCH2CHCHCCHCH]* → cyclo[CCCHCHCCHCHCH]* + H*", "values": "as above"}, {"step": "cyclo[CCCHCHCCHCHCH]* → CCHCHCHCCHCHC*", "values": "as above"}, {"step": "acac* → CH3C(O)CHC(CH2)O* + H*", "values": "as above"}, {"step": "CH3C(O)CHC(CH2)O* → CH2C(O)CHC(CH2)O* + H*", "values": "as above"}, {"step": "CH2C(O)CHC(CH2)O* → CH2C(O)CHC(CH)O* + H*", "values": "as above"}, {"step": "CH2C(O)CHC(CH)O* → CH2C(O)CHCO* + CH*", "values": "as above"}, {"step": "CCHCHCHCCHCHC* → CCHCHCHC* + CHCHC*", "values": "as above"}, {"step": "CH2C(O)CHCO* → CH2C(CH)O* + CO*", "values": "as above"}, {"step": "CH2C(CH)O* → CH2C(C)O* + H*", "values": "as above"}, {"step": "CH2C(C)O* → CH2CO* + C*", "values": "as above"}, {"step": "CH2CO* → CHCO* + H*", "values": "as above"}, {"step": "CHCO* → CO* + CH*", "values": "as above"}, {"step": "CO* → CO(g)", "times": "2", "values": "as above"}, {"step": "2 CH* → C2H2*", "times": "1/2", "values": "as above"}, {"step": "C2H2* → CHC* + H*", "times": "1/2", "values": "as above"}, {"step": "CHC* + CH* → CHCHC*", "times": "1/2", "values": "as above"}, {"step": "CHCHC* + CH* → CHCHCHC*", "times": "1/2", "rev-vdW-DF2": [0.0, 0.92, 3.0, 4.7, 5.9], "r²SCAN+rVV10": [0.09, 1.05, 1.6, 3.6, 5.0], "optB88-vdW": [0.0, 0.94, 2.7, 4.5, 5.7], "RPBE": [0.01, 0.95, 2.7, 4.5, 5.7], "bonds_at_the_saddle": "C–C 1.94 Å", "log10_prefactor": 12.8}, {"step": "CHCHCHC* → CCHCHC* + H*", "times": "1/2", "values": "as above"}, {"step": "CHCHC* + C* → CCHCHC*", "values": "as above"}, {"step": "2 H* → H2*, with no saddle by assumption", "times": "13/2", "values": "as above"}, {"step": "H2* → H2(g)", "times": "13/2", "values": "as above"}, {"step": "Rh* → Rh(s)", "values": "as above"}]}, "by_thermodynamics": {"about": "Each reactant's most favourable overall reaction by itself or with the film, whatever its rate, among the calculated solids and this network's gases, by rev-vdW-DF2's free energy at 300 °C.", "Rh(acac)(cod)": {"reaction": "Rh(acac)(cod)(g) → Rh(s) + 29/4 C(s) + CO2(g) + 19/4 CH4(g)", "electronic energy, and free energy at 200, 300 and 400 °C with each gas at 1 bar, in eV": {"rev-vdW-DF2": [-4.42, -7.87, -8.51, -9.13], "r²SCAN+rVV10": [-4.42, -7.87, -8.51, -9.14], "optB88-vdW": [-4.48, -7.93, -8.57, -9.19], "RPBE": [-4.36, -7.81, -8.45, -9.07]}, "agreement": "The functionals agree on the sign at 300 °C, where they differ by up to 0.12 eV, or 1% of its mean size."}, "N2H4": {"reaction": "N2H4(g) → 2 H2(g) + N2(g)", "electronic energy, and free energy at 200, 300 and 400 °C with each gas at 1 bar, in eV": {"rev-vdW-DF2": [-0.21, -1.88, -2.13, -2.38], "r²SCAN+rVV10": [-0.06, -1.73, -1.98, -2.23], "optB88-vdW": [-0.34, -2.0, -2.25, -2.51], "RPBE": [-0.4, -2.07, -2.32, -2.57]}, "agreement": "The functionals agree on the sign at 300 °C, where they differ by up to 0.34 eV, or 16% of its mean size."}}, "decomposition_in_the_gas": {"method": "Single points in Gaussian bases in our DFT code, on PBE0-D3(BJ) structures, for the single steps that a search with the learned potential OrbMol-v2 found likeliest. Saddles have transition-state theory's rates, and bonds that break without one a ceiling, from rejoining at every collision. The rates are for 10 Pa of the vapour in 100 Pa of N2, and are forward ones alone, so less is lost where the products rejoin. Surfaces, chains and routes of several steps aren't counted, and can be far faster. Against 5 measured rates of silanes' and aluminium alkyls' eliminations at high pressure, the rates were off by a mean factor of 18.1 in ωB97M-V, 19.8 in PBE0-D3(BJ) and 86.0 in r²SCAN-D4. As free-energy barriers, in ωB97M-V, 8 differences between them of over 0.2 eV (0.68 on average) were 29% off, and 100% had the right sign. So ωB97M-V missed our pass mark (tenfold, with differences under 50% off and 85% right in sign). No transition metal's rate was checked, nor the slowing at low pressure. These rates aren't in the simulation.", "Rh(acac)(cod)": {"fastest_at_400_°C": "Rh(acac)(cod) → Rh(CH3)(cod) + CH3C(O)CHCO", "doubts": ["A cyclic diene can pass its hydrogens to the metal and on to another ligand, or lose them as H2, in several steps, which the total lacks."], "log10 of a ceiling on the calculated channels' forward rate per second at 200, 300 and 400 °C": {"ωB97M-V": [-12.1, -6.2, -2.0], "PBE0-D3(BJ)": [-12.2, -6.2, -2.1], "r²SCAN-D4": [-12.0, -6.1, -1.9], "ωB97M(2)": [-13.1, -7.0, -2.7], "CCSD(T)": [-12.6, -6.6, -2.4]}}, "N2H4": {"fastest_at_400_°C": "N2H4 → 2 NH2", "doubts": ["The total lacks N2H4 → NHNH + H2, which has no rate but may be faster."], "log10 of a ceiling on the calculated channels' forward rate per second at 200, 300 and 400 °C": {"ωB97M-V": [-16.7, -11.6, -8.0], "PBE0-D3(BJ)": [-16.1, -11.1, -7.6], "r²SCAN-D4": [-13.5, -9.0, -5.9], "ωB97M(2)": [-16.8, -11.7, -8.1], "CCSD(T)": [-15.6, -10.7, -7.3]}}}}, "simulated_growth": {"about": "Simulated every 25 °C. Growth is the metal's atoms a nm² in the last cycle, and counts from 0.15. It's unlimited, as in chemical vapour deposition, if it's over 30 or if a dose of the precursor by itself still deposits over a quarter as much after 200 to 1,900 s of it, on the shared steps, which lack any traps or routes that this cycle's add. That deposit may then still be changing, by tenfold or more. What one reactant deposits otherwise is named at about that share, and etching is a net loss of the metal. Such rates assume an endless supply of gas. Self-limited growth needn't be saturated, since the cycle may clear the residues that stop a reactant by itself. A window is where growth is self-limited, the metal's share of the deposit is within 9 at.% of the film's, the precursor doesn't go on depositing with its residues, and no foreign solid is named. One is named only if it's favoured at the end of every dose (in unlimited growth, of the precursor's), among the elements and the incomplete set of compounds, nearly all binary, that were calculated. The face also has to hold over one atom a nm² of each of its foreign elements, even if only in whole ligands, so a solid may be favoured within a window too. Of several, the one that gains most for each of its atoms is named, though another may be more stable. Where the cycles swing, and no solid passes that test in all of them, one that passes it in over half of them is named. Wherever growth passed those tests as self-limited, up to five cycles were also run with the precursor's dose 100 times as long, and likewise with that of any co-reactant with Al or Zn. The precursor's part of a deposit is its metal, and that co-reactant's is all the rest. Unless that part was then under 4.5 atoms a nm², or under 7.5 times the usual growth, whole runs followed with the dose 10 and 100 times as long, and one that swings gives its mean. A rise from one length to the next is steep if each usual dose's length adds over 0.15 atoms a nm², and over a quarter of the usual growth. Growth doesn't count as self-limited where that part passes 45 atoms a nm² (80 for the precursor on a metal, with a co-reactant of Si or B, or with one of Al or Zn where the precursor alone deposits under 0.15) with or after a steep rise, even if it then levels off. Where the hundredfold dose gave under 45, but over 13.5 and over 22.5 times the usual growth, a dose 1,000 times as long was run too, which counts only if its own rise is steep. All those runs start from the clean face, which a longer dose can poison sooner, so a rise can be missed. The amounts are given up to 400 °C, and not for the further runs. All four functionals put every checked deposition from a halide, a carbonyl or RuO4 too far uphill, by about half of its enthalpy's mean size, so a lack of growth, or etching, may be false even where they agree.", "doubt": "The precursor's carbon has no sink in the model's main runs, so any that stays shuts the face, and limits the growth by assumption. A lack of deposition by the precursor alone, or a window's upper end, is therefore no sign that it's stable. In the other limit, if its carbon can also become graphite with no barrier, which may be too easy, the precursor alone first goes on depositing at 375 °C in rev-vdW-DF2. Only bare C atoms and chains become graphite, so any other fragments can jam the face, and delay that by over 100 K. At 350 to 375 °C in optB88-vdW the cycles don't settle, but swing, and their mean is given. Such swings need the model's uniform layer, and may not be real. Whether rev-vdW-DF2 has a window rests on which adsorbates are assumed to crowd each other.", "rev-vdW-DF2": {"outcomes": {"50 to 300 °C": "no growth of Rh, with solid C favoured", "325 to 650 °C": "self-limited growth"}, "°C": [100, 150, 200, 250, 300, 350, 400], "Rh in a cycle": [0, 0, 0, 0, 0, 1.7, 1.7], "Rh from the precursor alone, with no sink for its carbon": [0, 0, 0, 0, 0, 0, 0], "Rh from the precursor alone, if its residues can form solids, and its carbon graphite, with no barrier": [0, 0, 0, 0, 0, 0, 2.6], "C left in broken ligands by its first dose": [12, 18, 19, 18, 18, 18, 18], "at_300_°C_where_the_cycles_give_no_growth": {"left_on_each_nm2": {"N*": 6.9, "CCHCHC*": 3.7, "CCHCHCHC*": 0.63}, "most_limiting_step": "C* + N* → CN*, in the dose and purge of N2H4. Its barrier on the bare face is 1.88 eV. Made ten times faster both ways, it raises the growth a few cycles later from 0.0027 to 0.027, the most of 50 tried that pile up no residue. Over the last 20 of 200 more cycles the mean growth is 0.067 with that haste, and 0.0027 without."}}, "r²SCAN+rVV10": {"outcomes": {"50 to 350 °C": "no growth of Rh, with solid C favoured", "375 to 650 °C": "self-limited growth"}, "°C": [100, 150, 200, 250, 300, 350, 400], "Rh in a cycle": [0, 0, 0, 0, 0, 0.0091, 1.7], "Rh from the precursor alone, with no sink for its carbon": [0, 0, 0, 0, 0, 0, 0], "Rh from the precursor alone, if its residues can form solids, and its carbon graphite, with no barrier": [0.0059, 0, 0, 0, 0, 0, 2.4], "C left in broken ligands by its first dose": [17, 18, 18, 18, 18, 18, 18], "at_350_°C_where_the_cycles_give_no_growth": {"left_on_each_nm2": {"N*": 7.0, "CCHCHC*": 3.0, "CCHCHCHC*": 1.2}, "most_limiting_step": "CCHCHCHCCHCHC* → CHCHCHC* + CCHCHC*, in the dose and purge of N2H4. Its barrier on the bare face is 1.45 eV. Made ten times faster both ways, it raises the growth a few cycles later from 0.0091 to 0.25, the most of 50 tried that pile up no residue. Over the last 20 of 200 more cycles the mean growth is 0.19 with that haste, and 0.0091 without."}}, "optB88-vdW": {"outcomes": {"50 to 325 °C": "no growth of Rh, with solid C favoured", "350 °C": "self-limited growth, with solid C favoured", "375 to 650 °C": "self-limited growth"}, "°C": [100, 150, 200, 250, 300, 350, 400], "Rh in a cycle": [0, 0, 0, 0, 0, 0.16, 1.7], "Rh from the precursor alone, with no sink for its carbon": [0.018, 0, 0, 0, 0, 0, 0], "Rh from the precursor alone, if its residues can form solids, and its carbon graphite, with no barrier": [0.021, 0, 0, 0, 0, 0, 0], "still_changing_in_the_last_cycle": "325 °C", "where_the_layer_swings_from_cycle_to_cycle_so_that_the_last_ones'_mean_is_given": "350 to 375 °C", "C left in broken ligands by its first dose": [14, 17, 22, 21, 20, 20, 19], "at_325_°C_where_the_cycles_give_no_growth": {"left_on_each_nm2": {"N*": 6.5, "CCHCHC*": 2.0, "CCHCHCHC*": 1.7, "CCHCHCHCCHCHC*": 0.38}}}, "RPBE": {"outcomes": {"50 to 650 °C": "no growth of Rh"}, "°C": [100, 150, 200, 250, 300, 350, 400], "Rh in a cycle": [0, 0, 0, 0, 0, 0, 0], "Rh from the precursor alone, with no sink for its carbon": [0, 0, 0, 0, 0, 0, 0], "Rh from the precursor alone, if its residues can form solids, and its carbon graphite, with no barrier": [0, 0, 0, 0, 0, 0, 0], "C left in broken ligands by its first dose": [0, 0, 0, 0, 0, 0, 0], "at_400_°C_where_the_cycles_give_no_growth": {"left_on_each_nm2": {"N*": 4.6}, "most_limiting_step": "Rh(acac)(cod)* → Rh(cod)* + acac*, in the dose and purge of Rh(acac)(cod). Its barrier on the bare face is 0.08 eV. Made ten times faster both ways, it raises the growth a few cycles later from 1.2e-06 to 2.1e-06, the most of 56 tried that pile up no residue. Over the last 20 of 200 more cycles the mean growth is 2.3e-06 with that haste, and 1.2e-06 without."}}, "rev-vdW-DF2, if every adsorbate crowds every other": {"50 to 425 °C": "no growth of Rh, with solid C favoured", "450 to 475 °C": "self-limited growth, with solid C favoured", "500 to 650 °C": "self-limited growth"}}, "one_simulated_cycle": {"about": "Cycle 3 of rev-vdW-DF2's simulation at 375 °C, on each nm². Only the largest amounts are given.", "doses": [{"dose": "Rh(acac)(cod)", "gases_given_off_less_taken_up": {"H2(g)": 11, "CO(g)": 3.3, "Rh(acac)(cod)(g)": -1.7, "HCN(g)": 0.22, "N2(g)": 0.13}, "left_after_its_purge": {"N*": 4.9, "CCHCHC*": 2.9, "CCHCHCHC*": 1.3}}, {"dose": "N2H4", "gases_given_off_less_taken_up": {"H2(g)": 1900, "N2H4(g)": -1100, "N2(g)": 800, "NHNH(g)": 300, "HCN(g)": 18, "NH3(g)": 0.42}, "left_after_its_purge": {"N*": 5.4}}]}, "simulated_window_up_to_400_°C": {"rev-vdW-DF2": "325 to 400 °C", "r²SCAN+rVV10": "375 to 400 °C", "optB88-vdW": "375 to 400 °C", "RPBE": "none", "agreement": "The functionals disagree on whether there is one.", "rev-vdW-DF2, if every adsorbate crowds every other": "none", "what the precursor's own deposition leaves of each window if its carbon can also become graphite with no barrier": {"rev-vdW-DF2": "325 to 350 °C", "r²SCAN+rVV10": "375 °C", "optB88-vdW": "375 to 400 °C"}, "caveat": "Within rev-vdW-DF2's window, a long dose of the precursor by itself favours solid C. It might go on decomposing on that solid, which the model can't show, so a real window may end far lower.", "solids_within_a_cycle": "At 375 °C rev-vdW-DF2 favours solid C after Rh(acac)(cod), by 0.76 eV an atom. The model keeps such atoms on top, for another dose to remove, so a real film may be less pure, or that solid.", "self-limited growth, without the window's other conditions": {"rev-vdW-DF2": "325 to 400 °C", "r²SCAN+rVV10": "375 to 400 °C", "optB88-vdW": "350 to 400 °C", "RPBE": "none"}}}